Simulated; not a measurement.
{"formula": "La2N", "space_group": "P-3m1", "property": "magnetic ground state among collinear orders", "method": {"name": "r²SCAN+rVV10", "program": "dft", "known_error": "On metals with no moment on V to Ni or in an f shell in our tests, it told rightly whether a magnet has a net moment or is an antiferromagnet in 4 of 7, gave moments to 7 of 18 that have no magnetic order, and made weak magnets' moments several times too large. Its competing phases and elements may have used any of our builds. Put on one zero, their energies agreed within 0.13 meV per atom in nine of ten, but about one magnetic run in fifty ended in another state."}, "notes": ["The moments are spins alone, and a site's is that within a sphere whose radius is about 0.4 of its atom's shortest bond."], "caution": "Some of these results are doubtful; see the notes after them.", "values": {"magnetic_order": "antiferromagnetic", "kind_of_order_is_decided_in_this_method": true, "net_moment_μB_per_formula_unit": 0.0, "site_moments_μB": {"La": [0.05, -0.05]}, "list_of_orders": [{"order": "the ground state's order", "energy_meV_per_magnetic_atom": -6.2}, {"order": "parallel spins", "energy_meV_per_magnetic_atom": 0}, {"order": "no moments", "energy_meV_per_magnetic_atom": 22}]}, "structure": {"cell": {"a": 3.698, "c": 6.573}, "sites": [["La", "2d", "1/3", "2/3", 0.2146], ["N", "1a", 0, 0, 0]], "relaxed_in": "r²SCAN+rVV10", "starting_structure": "a calculated one from the Alexandria database"}, "ground_state": {"method": "r²SCAN+rVV10", "program": "dft", "energy_above_hull_meV_per_atom": 45}, "notes_on_the_results": {"notes": ["By their coarse meshes of k-points, the list's energies can be several meV off.", "Another structure of this formula, one from Alexandria in space group R-3m, lies 18 meV per atom below the crystal.", "Spins are opposed in 1/3 of the La–La pairs at 3.54 Å and in 2/3 at 3.70 Å. The spins form (102) layers 1.2 Å apart, two up and two down. The pairs that N bridges at over 140° are La–N–La at 5.12 Å (180°), all opposed. Only some starts reach its moments, and DFT often gives such a metal moments that the real one lacks, so this one's may not be real.", "This is the lowest state found from seven collinear starts. The list's distances and energies, per La, are from rougher runs with fewer k-points, on the structure relaxed from parallel spins. With the two compared states relaxed and with the full k-points, this state lies 6.5 meV per La below parallel spins. Most of the moment lies outside the spheres of the atoms that count as magnetic, so these energies aren't couplings between those atoms' spins.", "In its magnetic order, a distortion strains the crystal by up to 0.9% and shifts atoms by up to 0.03 Å, which is averaged out in the structure that is given."]}}